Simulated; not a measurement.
{"material": "amorphous Co₃₈Ni₃₂B₃₀", "nominal_atomic_percent": {"B": 30.0, "Co": 38.0, "Ni": 32.0}, "how_its_cells_were_made": "The learned potential PET-OMat-S 1.0 cooled 4 melts of about 100 atoms (starting temperature 2400 to 2800 K) at 67 to 78 K/ps, with its pressure corrected to DFT's, to 45% of their starting temperature, and then to 300 K in a few ps. VASP, in r²SCAN at one k-point, with collinear spin from a ferromagnetic start, then relaxed each glass's atoms and volume at 0 K. So fast a quench leaves more disorder than a real glass has, and the composition may really crystallise or unmix.", "cell": "Number 3 of 4. One cell's values scatter about the glass's.", "atoms_in_the_cell": {"B": 30, "Co": 38, "Ni": 32}, "structure": {"method": "A learned potential's quench, relaxed in r²SCAN by VASP.", "cubic_cell_side_angstrom": 9.71, "positions_angstrom": {"B": [[2.51, 3.18, 1.04], [2.28, 4.57, 7.03], [2.23, 6.67, 1.95], [5.16, 6.55, 1.69], [8.49, 7.7, 0.59], [4.08, 2.25, 2.5], [9.68, 6.58, 7.57], [0.29, 9.03, 2.88], [3.63, 4.98, 8.37], [1.06, 0.42, 9.38], [7.28, 0.65, 7.32], [1.63, 0.44, 3.57], [7.33, 4.9, 8.78], [3.7, 0.17, 0.96], [3.51, 1.33, 5.84], [6.12, 2.08, 4.76], [1.68, 6.99, 0.28], [9.32, 1.98, 5.24], [8.64, 6.75, 6.13], [5.99, 7.65, 8.67], [4.7, 1.93, 8.6], [4.2, 8.25, 6.13], [1.09, 2.12, 8.55], [4.34, 4.85, 4.42], [6.46, 0.04, 1.26], [8.95, 3.77, 5.61], [3.9, 8.17, 4.27], [9.28, 5.52, 2.9], [5.22, 4.78, 1.45], [2.64, 8.25, 7.15]], "Co": [[6.01, 5.46, 3.25], [7.95, 9.2, 3.06], [4.24, 3.63, 0.05], [8.54, 8.78, 6.9], [5.14, 1.57, 1.01], [0.62, 2.21, 0.86], [2.01, 8.12, 3.4], [4.19, 2.56, 4.48], [5.64, 5.78, 9.43], [9.5, 1.45, 3.06], [6.42, 6.08, 6.94], [9.06, 1.07, 8.5], [7.89, 5.66, 0.96], [7.49, 0.64, 5.25], [0.29, 7.17, 1.77], [7.34, 7.9, 5.01], [2.61, 9.32, 5.34], [2.5, 4.1, 5.01], [6.11, 8.7, 6.95], [5.09, 9.39, 9.29], [7.47, 9.22, 9.07], [7.88, 6.9, 8.53], [5.81, 3.88, 7.84], [0.71, 5.44, 5.87], [6.07, 4.09, 5.34], [8.84, 3.37, 9.19], [5.31, 6.77, 5.11], [0.39, 3.73, 3.98], [0.09, 5.65, 9.36], [6.7, 3.68, 0.56], [3.7, 0.31, 3.03], [1.11, 4.62, 1.58], [5.62, 8.22, 3.13], [0.08, 9.63, 4.92], [1.34, 0.42, 7.27], [3.83, 6.47, 3.21], [1.83, 3.94, 8.99], [5.05, 0.06, 5.01]], "Ni": [[5.85, 3.22, 2.74], [0.86, 7.85, 6.35], [3.77, 8.01, 1.41], [3.31, 5.82, 0.49], [1.54, 5.75, 3.59], [2.84, 6.78, 5.51], [4.2, 5.02, 6.48], [5.56, 1.77, 6.65], [1.8, 0.08, 1.54], [4.29, 7.15, 7.81], [2.59, 8.7, 9.13], [1.67, 1.8, 5.09], [6.49, 7.79, 0.93], [7.81, 2.87, 4.16], [9.57, 7.29, 4.26], [8.49, 4.9, 7.21], [8.12, 5.36, 4.7], [2.01, 6.38, 8.03], [2.88, 1.55, 9.45], [0.7, 3.13, 6.88], [6.66, 1.79, 8.83], [3.3, 2.75, 7.26], [3.56, 4.18, 2.53], [0.26, 8.16, 8.93], [7.91, 2.53, 6.77], [6.12, 0.93, 3.11], [7.72, 6.9, 2.83], [7.71, 1.63, 1.29], [2.09, 2.32, 2.81], [8.63, 3.71, 2.06], [3.87, 0.19, 7.37], [9.23, 9.55, 1.03]]}}, "density": {"method": "The volume that VASP's r²SCAN gave after the learned potential's quench.", "known_error": "Against 31 measured amorphous metals it was 3% high on average, and its root-mean-square error in a change was 9%.", "g_per_cm3": 8.06}}